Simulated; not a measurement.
{"formula": "Y5ScRh6", "space_group": "Cmmm", "property": "electric field gradients and quadrupole couplings", "method": {"name": "r²SCAN", "program": "dft", "known_error": "In our tests on 74 crystals, 83 quadrupole couplings of various elements lay typically 10% from the measured ones, and within 25% four times in five, though small ones can be far off."}, "notes": ["The gradients are for atoms at rest. Vzz is the tensor's principal value of largest size. A coupling is the size of eQVzz/h, for the isotope's tabulated quadrupole moment Q (Stone, IAEA, INDC(NDS)-0833, 2021). A site's number counts its element's sites in the structure's order."], "caution": "Some of these results are doubtful; see the notes after them.", "values": {"sites": {"Y1": {"Vzz_1e21_V_per_m2": -1.92, "asymmetry": 0.43}, "Y2": {"Vzz_1e21_V_per_m2": null}, "Y3": {"Vzz_1e21_V_per_m2": 0.93, "asymmetry": 0.21}, "Sc": {"Vzz_1e21_V_per_m2": 0.15, "asymmetry": 0.47, "Vzz_axis": "along a", "isotope": "45Sc", "quadrupole_coupling_size_MHz": 0.797, "highest_NQR_line_MHz": 0.167}, "Rh1": {"Vzz_1e21_V_per_m2": -1.62, "asymmetry": 0.94}, "Rh2": {"Vzz_1e21_V_per_m2": -1.31, "asymmetry": 0.27}}}, "structure": {"cell": {"a": 4.786, "b": 14.352, "c": 6.768}, "sites": [["Y", "2a", 0, 0, 0], ["Y", "4i", 0, 0.3335, 0], ["Y", "4j", 0, 0.3352, 0.5], ["Sc", "2d", 0, 0, 0.5], ["Rh", "4l", 0, 0.5, 0.2591], ["Rh", "8n", 0, 0.163, 0.2549]], "relaxed_in": "r²SCAN", "starting_structure": "a calculated one from the Alexandria database"}, "ground_state": {"method": "r²SCAN", "program": "dft", "energy_above_hull_meV_per_atom": 19, "magnetic_order": "none"}, "notes_on_the_results": {"notes": ["In 10²¹ V/m², Vzz comes out as −0.33 (asymmetry 0.05) at Y2. That isn't given as a value, since it changes much with the k-points.", "At Sc, a coarser mesh of k-points changes the gradient by 11%.", "At Y1, Y3, Rh1 and Rh2, a coarser mesh of k-points may change the gradient by up to a quarter, or by 0.04 × 10²¹ V/m² where it is small.", "Where the asymmetry is near 1, Vzz's sign and axis say little."]}, "run_times": {"this_property": ["r²SCAN single point with electric field gradients, 2 runs (12 atoms): 12 s (384 k-points) and 22 s (900 k-points) on 16 vCPUs (AMD EPYC)."]}}